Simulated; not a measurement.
{"formula": "Ca2Ni6AlSi", "space_group": "R-3", "property": "electric field gradients and quadrupole couplings", "method": {"name": "r²SCAN", "program": "our DFT code", "known_error": "In our tests on 74 crystals, 83 quadrupole couplings of various elements lay typically 10% from the measured ones, and within 25% four times in five, though small ones can be far off."}, "notes": ["The gradients are for atoms at rest. Vzz is the tensor's principal value of largest size. A coupling is the size of eQVzz/h, for the isotope's tabulated quadrupole moment Q (Stone, IAEA, INDC(NDS)-0833, 2021).", "The gradient at Ni is less sure than the known error says. In our repeats of gradients over 0.3 × 10²¹ V/m² that passed our other checks, our DFT code's and VASP's sizes differed by over a quarter at 17 of 48 sites of Ni and 12 of 44 of Ir, against 4% of all others."], "caution": "Some of these results are doubtful; see the notes after them.", "values": {"sites": {"Ca": {"Vzz_1e21_V_per_m2": -3.47, "asymmetry": 0.0, "isotope": "43Ca", "quadrupole_coupling_size_MHz": 3.42, "highest_NQR_line_MHz": 0.733}, "Ni": {"Vzz_1e21_V_per_m2": 3.24, "asymmetry": 0.73, "isotope": "61Ni", "quadrupole_coupling_size_MHz": 12.7, "highest_NQR_line_MHz": 6.89}, "Al": {"Vzz_1e21_V_per_m2": -4.17, "asymmetry": 0.0, "Vzz_axis": "along c", "isotope": "27Al", "quadrupole_coupling_size_MHz": 14.8, "highest_NQR_line_MHz": 4.44}, "Si": {"Vzz_1e21_V_per_m2": 4.76, "asymmetry": 0.0}}}, "structure": {"cell": {"a": 5.995, "c": 15.105}, "sites": [["Ca", "6c", 0, 0, 0.3026], ["Ni", "18f", 0.0514, 0.2517, 0.1327], ["Al", "3a", 0, 0, 0], ["Si", "3b", 0, 0, 0.5]], "relaxed_in": "r²SCAN", "starting_structure": "a calculated one from the Alexandria database"}, "ground_state": {"method": "r²SCAN", "program": "our DFT code", "energy_above_hull_meV_per_atom": 99, "magnetic_order": "none"}, "notes_on_the_results": {"notes": ["By Löwdin's projections, Al's p orbital along the axis of Vzz holds 0.95 electrons, and the two across it 0.83 each on average. These counts move charge from anions to cations, so they compare only between sites with like neighbours, and to about 0.03 electron. In our tests an imbalance of under 0.2 electron followed the gradient poorly.", "At Ca, Ni and Si, a coarser mesh of k-points may change the gradient by up to a quarter, or by 0.04 × 10²¹ V/m² where it is small."]}, "run_times": {"this_property": ["Our DFT code, r²SCAN single point with electric field gradients, 2 runs (10 atoms): 13 s (11×11×11 k-mesh) and 43 s (14×14×14 k-mesh) on 16 vCPUs.", "Our DFT code, r²SCAN single point (10 atoms, 9×9×9 k-mesh): 14 s on 16 vCPUs (AMD EPYC).", "Together these used 19 vCPU-minutes."]}}